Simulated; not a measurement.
{"formula": "W3B2", "space_group": "Immm", "property": "orbital make-up of the electronic states", "method": {"name": "r²SCAN, with Löwdin's projections of the states", "program": "our DFT code", "known_error": "In our tests on 61 crystals, our DFT code and VASP agreed within 0.05 eV on a centre and 1 point on a share nine times in ten, but another choice of orbitals often changes a share by 10 to 60% of itself, and typically moves a centre by 0.1 eV, or by 0.3 for an early metal's d and 0.7 for a metal's p."}, "notes": ["Our DFT code projects the states on free atoms' orbitals, made orthogonal by Löwdin's method, and our own script averages over energy, so counts and shares are approximate.", "A shell's centre is the mean energy of the middle 80% of its filled states, over all its element's atoms, and its marks are the means around their 10% and 90% points. Its count includes its share of the bonds, so a formally empty shell has one too.", "Energies are from the Fermi level, and states are counted down to −17 eV. A shell may have gaps between its marks, so its centre is a mean and needn't be a level. Weight in a distant band can pull a mark far out, and the centre too.", "Densities of states are of both spins, and are converged to about 5%, except beside narrow peaks and in dips. Those at the Fermi level are averaged over about 0.1 eV, so beside a steep edge they take in its tail.", "The rest of the states lies in shells that aren't named, such as most elements' outer s, or in no orbital, as between the atoms. Most metals' empty p shells aren't projected on, so their neighbours' counts and shares take in part of that weight.", "These states are calculated without spin–orbit coupling, which would split W 5d."], "caution": "The crystal's structure or ground state is in some doubt; see the notes after the results.", "values": {"filled_shells": {"W 5d": {"electrons_per_atom": 4.9, "centre_eV": -3.58, "lower_mark_eV": -7.2, "upper_mark_eV": -0.8}, "B 2p": {"electrons_per_atom": 2.6, "centre_eV": -5.29, "lower_mark_eV": -9.0, "upper_mark_eV": -2.5}}, "states_at_the_fermi_level_per_eV_per_atom": 0.36, "mean_states_per_eV_per_atom_in_ranges_from_the_fermi_level": {"−1.5 to 0 eV": 0.38, "−0.3 to 0 eV": 0.38, "0 to 0.3 eV": 0.39, "0 to 1.5 eV": 0.45}, "shares_at_the_fermi_level_percent": {"W 5d": 89, "B 2p": 7, "the rest": 4}, "states_at_the_fermi_level_per_eV_per_atom_of_its_element": {"W 5d": 0.53, "B 2p": 0.065}}, "structure": {"cell": {"a": 3.122, "b": 4.92, "c": 7.585}, "sites": [["W", "2a", 0, 0, 0], ["W", "4j", 0.5, 0, 0.3009], ["B", "4h", 0, 0.1766, 0.5]], "relaxed_in": "r²SCAN", "starting_structure": "a calculated one from the Alexandria database"}, "ground_state": {"method": "r²SCAN", "program": "our DFT code", "energy_above_hull_meV_per_atom": 110, "magnetic_order": "none"}, "notes_on_the_results": {"notes": ["Within 1.5 eV of the Fermi level the density of states, per eV and atom and averaged over about 0.1 eV, is highest (0.59) at the upper end of that range. Within 1.5 eV of the Fermi level it is lowest (0.29) at −1.15 eV.", "The remaining notes are on the crystal's structure and ground state.", "Another structure of this formula, one built by analogy with a form of Mo₃B₂, in space group P4/mbm, lies 76 meV per atom below the crystal."]}, "run_times": {"this_property": ["Our DFT code, r²SCAN single point with density of states (5 atoms, 13×13×13 k-mesh, 25×25×25 k-mesh for the density of states): 18 s on 16 vCPUs (AMD EPYC)."]}}